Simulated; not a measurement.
{"formula": "CrPt6Zn", "space_group": "P4/mmm", "property": "magnetic ground state among collinear orders", "method": {"name": "r²SCAN", "program": "dft", "known_error": "On metals of V to Ni other than oxides and halides in our tests, it told rightly whether a magnet has a net moment or is an antiferromagnet in 82 of 96, made strong magnets' net moments 14% too large on average, and gave moments to 13 of 22 that have no magnetic order. Its competing phases and elements may have used any of our builds. Put on one zero, their energies agreed within 0.13 meV per atom in nine of ten, but about one magnetic run in fifty ended in another state."}, "notes": ["The moments are spins alone, and a site's is that within a sphere whose radius is about 0.4 of its atom's shortest bond.", "A label such as Pt1 counts that element's sites, in the structure's order.", "The values with spin–orbit coupling rest on a further run, with no atom moved and the spins started along c. All the others leave it out.", "Plain r²SCAN's moments in the antiferromagnetic metals that we tested were about right where the measured ones are large, but 1 to 2 μB too high where those are about 2 μB or less. Plain r²SCAN also gives moments, small or large, to many metals that have no magnetic order."], "caution": "Some of these results are doubtful; see the notes after them.", "structure": {"cell": {"a": 3.898, "c": 7.779}, "sites": [["Cr", "1a", 0, 0, 0], ["Pt", "1c", 0.5, 0.5, 0], ["Pt", "1d", 0.5, 0.5, 0.5], ["Pt", "4i", 0, 0.5, 0.2486], ["Zn", "1b", 0, 0, 0.5]], "relaxed_in": "r²SCAN", "starting_structure": "a calculated one from the Open Quantum Materials Database"}, "values": {"magnetic_order": "antiferromagnetic", "kind_of_order_is_decided_in_this_method": true, "net_moment_μB_per_formula_unit": 0.0, "site_moments_μB": {"Cr": [3.02, -3.02], "Pt1": [0.06, -0.06]}, "with_spin_orbit": {"sizes_of_spin_moments_μB": {"Cr": 3.02}}, "without_it_on_the_same_k_points": {"sizes_of_spin_moments_μB": {"Cr": 3.03}}, "list_of_orders": [{"order": "the ground state's order (spins opposed in none of the Cr–Cr pairs at 3.90 Å and all at 7.76 Å)", "energy_meV_per_magnetic_atom": -16.5}, {"order": "parallel spins", "energy_meV_per_magnetic_atom": 0}, {"order": "spins opposed in all of the Cr–Cr pairs at 3.90 Å and all at 7.76 Å", "energy_meV_per_magnetic_atom": 19.6}, {"order": "spins opposed in half of the Cr–Cr pairs at 3.90 Å and all at 7.76 Å", "energy_meV_per_magnetic_atom": 20}]}, "ground_state": {"method": "r²SCAN", "program": "dft", "energy_above_hull_meV_per_atom": 0}, "notes_on_the_results": {"notes": ["By their coarse meshes of k-points, the list's energies can be several meV off.", "Spins are parallel out to 5.51 Å, and opposed in all of the Cr–Cr pairs at 7.78 Å and in none at 7.80 Å. The spins form alternating (001) layers, 7.8 Å apart.", "This is the lowest state found from seven collinear starts. The list's distances and energies, per Cr, are from rougher runs with fewer k-points, on the structure relaxed from parallel spins. With the two compared states relaxed and with the full k-points, this state lies 13.8 meV per Cr below parallel spins. The list leaves out further states, from +27 up."]}}